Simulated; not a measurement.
{"formula": "Tl2NiCl5", "space_group": "P4/mmm", "property": "magnetic ordering temperature, exchange couplings and magnons", "method": {"name": "r²SCAN+U+rVV10 (U = 2.4 eV on Ni) fit to collinear orders' energies, with a classical Monte Carlo", "program": "The DFT code and UppASD 6.0.2", "known_error": "On oxides and fluorides with a U it was mostly too low, and came within a quarter of the measured ordering temperature for 7 of 9 in our first test but only 1 of 11 in a second, where it gave 0.1 to 2 times the measured one, and it was far too high for a ferromagnetic iodide."}, "notes": ["These values belong to the calculated collinear order, which may well not be the real one, and another order would have others.", "The couplings are from the energies of collinear orders, with the relaxed crystal held. 14 runs were made, in cells of up to 32 atoms. The k-meshes have 27 to 75 points.", "The model leaves out anisotropy, which can hold a collinear order against a small gain.", "The Curie–Weiss temperature is much rougher than an ordering temperature, and can have the wrong sign where couplings compete.", "A coupling's neighbours are the number of such pairs that an atom of its first site has, on average.", "With the same couplings, quantum spins S would have mean-field and Curie–Weiss temperatures (S + 1)/S times as large as these classical ones.", "With a U the couplings and magnons may still be too strong. Classical spins order too low, which can hide that in the temperature.", "The values leave out spin–orbit coupling.", "The remaining notes are on the crystal's structure and ground state.", "In our tests on five chlorides and bromides, the gap in r²SCAN with a U was up to 1.5 eV too narrow.", "r²SCAN+U+rVV10 can choose the wrong magnetic order, or give one to a crystal that really has none."], "caution": "Some of these results are doubtful; see the notes after them.", "structure": {"cell": {"a": 6.647, "c": 4.855}, "sites": [["Tl", "2e", 0, 0.5, 0.5], ["Ni", "1a", 0, 0, 0], ["Cl", "1b", 0, 0, 0.5], ["Cl", "4j", 0.2392, 0.2392, 0]], "relaxed_in": "r²SCAN+U+rVV10 (U = 2.4 eV on Ni)", "starting_structure": "a calculated one from the Alexandria database"}, "values": {"neel_temperature_K": null, "mean_field_temperature_K": null, "curie_weiss_temperature_K": -304, "model_keeps_the_order": false, "magnon_bandwidth_meV": null, "mean_spins_with_what_they_induce_μB": {"Ni": 1.0}, "chief_couplings": [{"pair": "Ni–Ni", "distance_Å": 4.85, "neighbours": 2, "spins": "opposed", "J_meV": -49.6}, {"pair": "Ni–Ni", "distance_Å": 8.23, "neighbours": 8, "spins": "half opposed", "J_meV": 2.6}]}, "ground_state": {"method": "r²SCAN+U+rVV10", "program": "dft", "energy_above_hull_meV_per_atom": 153, "magnetic_order": "antiferromagnetic"}, "notes_on_the_results": {"notes": ["They are fitted to E = −Σ J e·e over pairs of unit vectors, so a positive J favours parallel spins. There are 4 couplings, out to 9.4 Å, which take in those of longer bonds. Of the couplings, 2 are too small to tell from none, and taken as none. The fit misses the energies by 3.7 meV per spin, where those energies span 120 meV per spin. So large a misfit could hide weak couplings that matter, so the results are rough.", "All of one atom's couplings add up to: Ni +99.2 meV. In such a sum each counts as positive where it favours this order. In the model, parallel spins lie 89 meV per spin above this order, with the structure held.", "Cooled in UppASD, the model ends in another collinear order, 10 meV per spin below this order. That gain is 17.1% of the cooled state's energy. In that state the Ni–Ni pairs at 8.23 Å that are opposed in this order have a mean cosine of +1.00.", "In a classical Monte Carlo (UppASD) the cooled state orders at 234 K, against 463 K in mean field. Since that state isn't the collinear order that was calculated, neither of its temperatures is given as a value."]}, "run_times": {"this_property": ["r²SCAN+U+rVV10 single point, 10 runs (spin-polarised): from 5 s (16 atoms, 75 k-points) to 40 s (32 atoms, 32 k-points) on 16 vCPUs, summing to 3.3 min.", "r²SCAN+U+rVV10 single point, 4 runs (16 atoms, spin-polarised): from 15 s (45 k-points) to 37 s (54 k-points) on 4 vCPUs (Intel Xeon), summing to 1.9 min.", "UppASD, classical Heisenberg Monte Carlo temperature scan with the model's ground state (2 spins and 10 couplings per cell, supercells of some thousands of spins): 20 s on 16 vCPUs (AMD EPYC).", "Together these used 66 vCPU-minutes."]}}